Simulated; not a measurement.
{"formula": "Mn6Ge2CN", "space_group": "P-4m2", "property": "Bader charges", "method": {"name": "r²SCAN, with Bader's analysis of the density", "program": "our DFT code", "known_error": "In our tests on over 100 crystals, our DFT code's and VASP's mean charges of an element differed by 0.01 e in the median, and by about 0.3 e at most, in perchlorates, where our DFT code's match a calculation with all the electrons."}, "notes": ["A Bader charge is not an oxidation state: in a salt it's usually smaller, and in an alloy it also counts how the atoms share the space.", "Our own script averages the atoms' charges, and gives any maximum of the density on a bond between two like atoms of a non-metal or metalloid to those atoms.", "Electrons between the atoms, as in an electride, count as an atom's unless the density has a maximum there.", "The remaining notes are on the crystal's structure and ground state.", "A non-collinear magnetic order, of which none was calculated, may be lower.", "r²SCAN can give a metal moments that are too large, or that the real one lacks, and can choose the wrong order.", "r²SCAN's large moments on Mn made several metals' volumes over 5% too large in our tests."], "caution": "The crystal's structure or ground state is in some doubt; see the notes after the results.", "structure": {"cell": {"a": 4.042, "c": 7.865}, "sites": [["Mn", "2e", 0, 0, 0.2497], ["Mn", "2g", 0, 0.5, 0.0179], ["Mn", "2g", 0, 0.5, 0.4826], ["Ge", "2f", 0.5, 0.5, 0.2468], ["C", "1a", 0, 0, 0], ["N", "1d", 0, 0, 0.5]], "relaxed_in": "r²SCAN", "starting_structure": "a calculated one from the Alexandria database"}, "values": {"mean_charges_e": {"Mn": 0.85, "Ge": -0.88, "C": -1.68, "N": -1.67}, "mean_basin_volumes_Å3": {"Mn": 11.0, "Ge": 20.8, "C": 10.6, "N": 10.0}}, "ground_state": {"method": "r²SCAN", "program": "our DFT code", "energy_above_hull_meV_per_atom": 11, "magnetic_order": "antiferromagnetic"}, "notes_on_the_results": {"notes": ["The remaining notes are on the crystal's structure and ground state.", "The crystal's relaxation began in space group P4/mmm with 10 atoms in the primitive cell, and didn't keep that symmetry.", "Against the structure on which the magnetic orders were first compared, the lowest one's relaxation strains the crystal by up to 2.8% and shifts atoms by up to 0.14 Å."]}, "run_times": {"this_property": ["Our DFT code, r²SCAN single point with Bader charges (10 atoms, 648 k-points, spin-polarised): 49 s on 16 vCPUs (AMD EPYC)."]}}